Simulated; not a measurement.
{"formula": "ScNi4B4", "space_group": "P4_2/nmc", "property": "optical response and colour of a metal", "method": {"name": "r²SCAN", "program": "dft", "known_error": "In our tests on 21 metals, its reflectance near 633 nm missed the measured one by 4 percentage points in the median, but by 19 to 28 in copper, TiN and AuAl₂, and in an earlier test by 38 in VN."}, "notes": ["The spectrum is that of independent particles, without local fields or spin–orbit coupling. The free electrons' damping isn't calculated, but taken as 0.1 eV. The transitions between bands are smeared by 0.1 eV, and their lifetimes, which would smooth peaks and dips, are left out.", "A reflectance is a flat surface's at normal incidence, and the colour is that of its mirror reflection in daylight. They and ε are means over polarisations. The film is free-standing and has that mean ε, and the sunlight is AM1.5G. The sphere is far smaller than the wavelength, and a value for a range is a mean over photon energy. The dip is the lowest clear local minimum from 390 to 750 nm, and its place is only rough.", "The lowest plasmon is taken as the first energy at which ε₁ rises through zero with an ε₂ under 2, or under 5 if that zero is sharp. The strongest peak of energy loss can lie far higher. Over 8 eV ε₁ often grazes zero, so the plasmon can be many eV wide, and another zero could have counted. Its energy hasn't been tested against measurement."], "structure": {"origin_choice": 2, "cell": {"a": 4.958, "c": 6.844}, "sites": [["Sc", "2a", 0.75, 0.25, 0.75], ["Ni", "8g", 0.25, 0.0014, 0.6147], ["B", "8g", 0.25, 0.0761, 0.9102]], "relaxed_in": "r²SCAN", "starting_structure": "a calculated one from the Alexandria database"}, "values": {"unscreened_plasma_energy_of_free_electrons_eV": 3.94, "least_unscreened_plasma_energy_over_polarisations_eV": 3.8, "polarisation_of_plasmon_and_onset": "none, as they are those of the mean ε", "lowest_plasmon_eV": 20.7, "interband_onset_eV": null, "reflectance_percent": {"450 nm": 47, "550 nm": 60, "633 nm": 58, "650 nm": 56}, "permittivity_at_633_nm": {"ε1": -1.5, "ε2": 23}, "dip_in_reflectance": {"wavelength_nm": 720, "reflectance_percent": 51}, "interband_ε2": {"0.5 eV": 58, "0.75 eV": 39, "1 eV": 39, "1.25 eV": 30, "1.5 eV": 20, "2 eV": 23, "3 eV": 8.1, "5 eV": 9.1}, "plasmonic_quality_−ε1/ε2_at_633_nm": 0.07, "colour_CIELAB": {"L*": 81, "a*": -5, "b*": 11, "C*": 13}, "sunlight_absorbed_by_an_opaque_piece_percent": 41, "daylight_through_a_10_nm_film_percent": 24, "width_of_hyperbolic_range_eV": 0.0, "absorption_of_a_small_sphere_in_water_um2_per_um3": {"400 to 700 nm": 21, "700 to 1350 nm": 5.9}, "mean_interband_ε2_from_800_to_2500_nm": 36}, "ground_state": {"method": "r²SCAN", "program": "dft", "energy_above_hull_meV_per_atom": 48, "magnetic_order": "none"}, "notes_on_the_results": {"notes": ["The free electrons' plasma energy is 3.94 eV (4.0 across c and 3.8 along c). The mean ε₁ first rises through zero at 1.68 eV, but with an ε₂ of 17 that is too damped to count as a plasmon. The lowest zero that is sharp, or has little loss, is the plasmon at 20.70 eV.", "Up to 8 eV, the mean ε₂ of the transitions between bands has local peaks of 23 at 2.0 eV and 10 at 3.8 eV. It is already over 1 at 0.3 eV, the lowest energy that is looked at, so no onset is given. A clear window, in which it stays under 1 just above the plasmon, is looked for only where the plasmon lies under 5 eV.", "At 633 nm, by axis, ε is 1.1 + 24i across c and −6.9 + 22i along c. Depending on the polarisation, it reflects 56% across c and 62% along c, a contrast of 6 points.", "Between 0.5 and 5 eV, a small sphere of it in water absorbs with its most prominent peak at 2.88 eV, where its cross-section for each volume is 34 μm² per μm³ and ε is −0.83 + 7.9i for the polarisation that absorbs most. By 5 eV that cross-section has risen further, to 50. The sphere's plasmon needs ε₁ near −3.5 and a small ε₂.", "From 4.75 eV to 5.23 eV, ε₁ is negative for one polarisation and positive for another, and that is the widest of several such stretches. But to count as hyperbolic it has to be larger in size than ε₂ in both, and no such range is 0.05 eV wide. Within that stretch it comes nearest at 5.00 eV, where ε is 1.5 + 9.6i across c and −1.4 + 8.2i along c."]}, "run_times": {"this_property": ["r²SCAN single point with independent-particle optics (18 atoms, 360 k-points, 180-point k-mesh for the optics, 207 bands, k·p interpolation between the k-points): 1.8 min on 4 vCPUs (AMD EPYC)."]}}